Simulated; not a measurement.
{"formula": "Pr(HSeO3)(SeO3)", "space_group": "Pca2_1", "property": "refractive index and optical absorption", "method": {"name": "r²SCAN+rVV10 by independent particles, moved to HSE06's gap, without excitons, local fields, phonons or spin–orbit coupling", "program": "our DFT code", "known_error": "We have no test with 4f electrons held in the core, and in our tests on 54 other crystals with direct gaps over 1.2 eV, it missed the refractive index measured below the gap by 3% on average."}, "notes": ["Local fields would lower the index and the absorption most for light polarised perpendicular to its layers. In our tests on four layered semiconductors, that index less the one within the layers was 0.2 to 0.6 too high, so a large birefringence may be half the real one, and a small one many times too small or of the wrong sign. The 4f electrons of Pr are held in the core, so every transition from or to them is missing, and the real crystal can absorb light below these onsets.", "The remaining notes are on the crystal's structure and ground state.", "Pr is calculated as trivalent, with its 4f electrons held in the core, so their moment and levels are left out. Its PAW file is pslibrary's, regenerated with an added f projector that was set by agreement with VASP.", "Pr's filled 4f level can really lie above the anions' bands, and narrow the gap greatly.", "The gap in r²SCAN+rVV10 is usually too narrow, unless a real 4f level lies inside it."], "structure": {"cell": {"a": 8.403, "b": 7.057, "c": 18.607}, "sites": [["Pr", "4a", 0.051, 0.0785, 0], ["Pr", "4a", 0.1534, 0.5764, 0.0854], ["H", "4a", 0.0921, 0.2766, 0.8024], ["H", "4a", 0.1646, 0.2014, 0.2864], ["Se", "4a", 0.0974, 0.4302, 0.4433], ["Se", "4a", 0.1325, 0.5586, 0.7375], ["Se", "4a", 0.1699, 0.9154, 0.3461], ["Se", "4a", 0.1952, 0.0624, 0.6411], ["O", "4a", 0.0164, 0.1418, 0.6133], ["O", "4a", 0.0038, 0.1913, 0.8652], ["O", "4a", 0.0401, 0.73, 0.9726], ["O", "4a", 0.0742, 0.5971, 0.5105], ["O", "4a", 0.0872, 0.5282, 0.6503], ["O", "4a", 0.0796, 0.1178, 0.3057], ["O", "4a", 0.1714, 0.3191, 0.7638], ["O", "4a", 0.17, 0.2267, 0.113], ["O", "4a", 0.1803, 0.6311, 0.2255], ["O", "4a", 0.2072, 0.992, 0.4296], ["O", "4a", 0.2187, 0.9023, 0.5709], ["O", "4a", 0.2241, 0.356, 0.9733]], "relaxed_in": "r²SCAN+rVV10", "starting_structure": "a calculated one from the Materials Project"}, "values": {"refractive_index_at_long_wavelengths": 1.86, "electronic_permittivity": 3.46, "refractive_index_at_589_nm": 1.89, "refractive_index_at_589_nm_by_polarisation": {"along a": 1.92, "along b": 1.89, "along c": 1.86}, "birefringence_at_long_wavelengths": 0.063, "birefringence_at_589_nm": 0.067, "abbe_number": 40, "onset_of_direct_absorption_at_1_per_μm_eV": 5.42, "onset_above_band_gap_eV": 0.25, "onset_of_direct_absorption_at_10_per_μm_eV": 5.82, "direct_absorption_at_589_nm_per_μm": 0, "efficiency_of_an_ideal_solar_cell_0.5_μm_thick_by_direct_absorption_percent": 0.0}, "ground_state": {"method": "r²SCAN+rVV10", "program": "our DFT code", "energy_above_hull_meV_per_atom": 0, "magnetic_order_without_4f_moments": "none"}, "notes_on_the_results": {"notes": ["Every transition is moved up by 1.03 eV, which makes the least direct gap 5.17 eV, as in HSE06. That is also its band gap.", "The transition across r²SCAN+rVV10's least direct gap, at Γ, is forbidden or nearly so: its Kane energy 2|p|²/m is under 0.01 eV. The first transition at that point whose mean Kane energy is 1 eV or more lies 1.08 eV higher.", "The polarisations' onsets lie close together: their spread, from where one reaches 1 per μm to where all do, is 0.04 eV.", "Up to 12 eV, the mean ε₂, smoothed by 0.1 eV, has peaks of 3.9 at 7.3 eV and 4.2 at 10.4 eV.", "The onsets share the error of HSE06's gap. In our tests on crystals other than halides to which it gave 4 to 6 eV, HSE06 missed 14 measured band gaps by 0.4 eV on average, nearly always too narrow, and 28 edges of absorption by as much, either way."]}, "run_times": {"this_property": ["Our DFT code, HSE06 single point with band energies (80 atoms, 4 k-points, bands at 6 k-points): 13 min on 32 vCPUs (Intel Xeon).", "Our DFT code, r²SCAN+rVV10 single point with independent-particle optics (80 atoms, 18 k-points, 596 bands, k·p interpolation between the k-points): 1.9 min on 16 vCPUs (AMD EPYC).", "Our DFT code, r²SCAN+rVV10 single point with independent-particle optics (80 atoms, 18 k-points, 1 k-point for the optics, 176 empty bands): 98 s on 16 vCPUs (AMD EPYC).", "Together these used 8.0 vCPU-hours."]}}